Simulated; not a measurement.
{"reaction": "[Ce(C₃H₂O₄)(H₂O)₈]⁺ + C₃H₂O₄²⁻ ⇌ [Ce(C₃H₂O₄)₂(H₂O)₄]⁻ + 4 H₂O", "what": "Binding of C₃H₂O₄²⁻, to give Ce(III) with 2 × malonate, at a net charge of −1", "ligand": {"name": "malonate", "as_a_neutral_molecule": "C₃H₄O₄", "SMILES_without_its_movable_protons,_and_with_its_donors_numbered": "[O-:1]C(=[O:2])CC([O-:3])=[O:4]"}, "about": "An equilibrium in water at 25 °C and infinite dilution, of the sort that decides what wet etches, cleans and polishes dissolve and keep in solution. A complex here has one central atom, and is given in its lowest form found, with whatever number of bound waters that has. Ions and ligands are crossed to fill series, so many of these species would really precipitate, polymerise or react further, or form too slowly to be seen, and none of that is considered.", "series": ["Binding of C₃H₂O₄²⁻, to give M(III) with 2 × malonate, at a net charge of −1", "Binding of L, with a charge of −2, to give Ce(III) with 2 × L, at a net charge of −1", "Binding of C₃H₂O₄²⁻, to give Ce(III) with n × malonate, at a net charge of +3 − 2n"], "method": {"solvent": "There are two models of the water, both inside a continuum. The fuller one gives each solute 12 explicit outer waters, beyond any that are bound to its centre. The other has no outer waters. The continuum has no hydrogen bonds, and hydrates small or highly charged ions too weakly, so without outer waters a reaction that neutralises charge is often too favourable by many powers of ten.", "structures": "The learned potential OrbMol-v2, with a cheap continuum and corrections from DFT, searched the number of bound waters, the donors, the protons' places, the shape and the conformation. The lowest forms were then relaxed in B3LYP-D4 by PySCF, in C-PCM water with SMD's radii, with def2-SVP on H to F, def2-TZVP on heavier atoms (less the main groups' f functions), and diffuse functions on N, chalcogens and halogens. They were ranked by their free energy in ωB97M-V, the main method, less 8 kJ/mol for each bound water, which is our estimate of its gain from outer waters. The lowest was given outer waters, as were any close second and any likely form with one or two more bound waters, which may last only among outer ones. The lowest of those was then taken, by that method and the potential's vibrations, or by DFT's own where those were in doubt. It's used in every method. The model with no outer waters uses the form from which that cluster was begun, which needn't be its own lowest. Except under its clusters, a species is described below as it is with no outer waters.", "outer_waters": "The learned potential searched about 250 arrangements of the outer waters on that form, and B3LYP-D4 relaxed the whole of the likeliest cluster in which the solute keeps its protons and ligands. Its vibrations are from one-sided differences of DFT's forces, less the potential's estimate of their anharmonic error. A solute X has the chemical potential of X(H₂O)₁₂, less that of (H₂O)₁₂ at a twelfth of the liquid's concentration. One minimum so stands for the liquid's many arrangements. Bound waters may come off as it relaxes, which leaves more than 12 outer ones, and those further ones are subtracted at water's own chemical potential. The solute's conformation isn't searched again among the waters, so it may keep an inner hydrogen bond that they would really open. A free ligand, or an ion with only water's ligands, usually has the mean of two or three independent searches. Any CCSD(T) value with outer waters is ωB97M-V's, plus what CCSD(T) changes in the reaction without them, in which each proton is for this counted as H₃O⁺ less H₂O. There is none if a species has another form among the waters.", "free_energies": "All methods share the terms for nuclear motion: a rigid rotor with B3LYP-D4's unscaled harmonic vibrations, from differences of its forces, with Grimme's free-rotor entropy for modes under about 100 cm⁻¹. Small imaginary wavenumbers, which waters' nearly free turns often give, count as real. The terms include the spin's multiplicity and the symmetry number, which for a complex and its clusters is that of its donors on the nearest ideal polyhedron, halved if it's chiral and its ligand isn't. A linear complex has the whole molecule's, if that is larger. Other forms, conformers and orbital degeneracy aren't counted. Solutes are at 1 mol/L, and water is the pure liquid.", "stand_ins": "So it searched again, with a closed-shell element standing in for the centre, for the forms and outer waters of [Ce(C₃H₂O₄)(H₂O)₈]⁺, and for the forms and outer waters of [Ce(C₃H₂O₄)₂(H₂O)₄]⁻. DFT relaxed both results with the real element, and the second was taken if it was clearly lower or a new form.", "energies": "Final energies are single points by PySCF, in the def2-TZVPD basis with density fitting, in SMD's continuum of water at 25 °C, with SMD18's radii for Br and I and at least 2 Å for each metal. Elements past Kr have def2's scalar-relativistic core potentials, and there is no other relativity, no spin–orbit coupling and no counterpoise correction. The second continuum is C-PCM, with 1.2 times the van der Waals radii (1.32 Å for H, and at least 2.4 Å for metals) and no surface tensions. The values in a vacuum are on the same structures. There most ions with two or more negative charges don't bind their last electrons, which only the basis holds in. Ce has def2-TZVP, with no diffuse functions. Open shells are unrestricted. Several fillings of the centre's open shell were tried where its levels lie close. ", "water": "With outer waters, a water molecule's chemical potential is the step from (H₂O)₁₂ to (H₂O)₁₃, by the means of about 16 searches of each. Without them, it's that of one molecule in the continuum, at 55.34 mol/L.", "properties": "Charges, spins and Wiberg's bond orders are of ωB97M-V's orbitals in SMD, in intrinsic atomic orbitals that are built on the free atoms' Hartree–Fock orbitals. The frontier levels are that calculation's too, where the lowest empty one is often a diffuse state, and the dipole is about the centre of mass.", "tests": "Of 464 species that were searched again with twice the starts, 13 came out over 14 kJ/mol lower with outer waters, which is 2.5 powers of ten in a constant, and 13 as much higher. The largest fall was 25 kJ/mol. Of 925 searches of outer waters on ions that had several, 1 ended over 25 kJ/mol above their middle one, or the lower of two. Such a stray is left out, but wouldn't be noticed in a complex with a ligand, which nearly always has only one. In 189 reactions with no outer waters, ωB97M-V/def2-QZVPPD was 2.9 kJ/mol from the main method on average (4.2% of their free energies' mean size). In 189 reactions with no outer waters, ωB97M-V by Psi4 was 0.9 kJ/mol from the main method on average (1.3% of their free energies' mean size).", "runs": "The runs below include those on rival forms, whose warnings needn't apply to the forms that are used."}, "results": [{"model": "with 12 outer waters", "equation": "[Ce(C₃H₂O₄)(H₂O)₈]⁺ + C₃H₂O₄²⁻ ⇌ [Ce(C₃H₂O₄)₂(H₂O)₄]⁻ + 4 H₂O", "known_error": "Against 553 binding constants that were measured, or follow from measured constants, ωB97M-V's values with 12 outer waters were 2.5 powers of ten off on average (50% of their mean size), with a mean error of +1.8. The other methods' average misses were: PBE0-D3(BJ) 3.3, r²SCAN-D4 2.9, CCSD(T) 2.5 (on 131). Between like-charged cases that differ only in the ion or the ligand, the 2741 changes were off by 67% of their measured mean size, and 92% of the 1754 of a power of ten or more had the right sign. Within one oxidation state, the 2708 changes were off by 67% of their measured mean size, and 92% of the 1736 of a power of ten or more had the right sign. The check of ωB97M-V, whose marks were 2 powers of ten, 50% and 85%, was missed. For the 172 with a ligand that we class, like this one, as binding by two donors, the mean error was +2.3, with a standard deviation of 1.8. For the 7 with this case's charges, the mean error was +0.3, with a standard deviation of 2.8. For the 12 with this ion, the mean error was +1.8, with a standard deviation of 2.0. For the 6 with this ligand, the mean error was +1.2, with a standard deviation of 2.1.", "scatter": "Independent searches of one solute's outer waters scatter by about 6 kJ/mol, which here is a standard deviation of about 1.5 in the value.", "log₁₀ K of binding": {"ωB97M-V": 4.5, "PBE0-D3(BJ)": 7.7, "r²SCAN-D4": 4.7}, "agreement": "The 3 methods agree in sign, and span 3.2, or 71% of ωB97M-V's value. They share the structures and the model of the water, whose errors aren't in that spread."}, {"model": "with no outer waters", "equation": "[Ce(C₃H₂O₄)(H₂O)₈]⁺ + C₃H₂O₄²⁻ ⇌ [Ce(C₃H₂O₄)₂(H₂O)₄]⁻ + 4 H₂O", "known_error": "Against 553 binding constants that were measured, or follow from measured constants, ωB97M-V's values with no outer waters were 9.3 powers of ten off on average (185% of their mean size), with a mean error of +9.3. The other methods' average misses were: PBE0-D3(BJ) 10.0, r²SCAN-D4 10.1, LC-ωPBE-D3(BJ) 10.4, CCSD(T) 9.1 (on 188). Between like-charged cases that differ only in the ion or the ligand, the 2741 changes were off by 121% of their measured mean size, and 93% of the 1754 of a power of ten or more had the right sign. Within one oxidation state, the 2708 changes were off by 120% of their measured mean size, and 93% of the 1736 of a power of ten or more had the right sign. The check of ωB97M-V, whose marks were 2 powers of ten, 50% and 85%, was missed. For the 172 with a ligand that we class, like this one, as binding by two donors, the mean error was +9.8, with a standard deviation of 4.6. For the 7 with this case's charges, the mean error was +9.1, with a standard deviation of 3.3. For the 12 with this ion, the mean error was +8.8, with a standard deviation of 4.4. For the 6 with this ligand, the mean error was +11.8, with a standard deviation of 3.9.", "log₁₀ K of binding": {"ωB97M-V": 12.4, "PBE0-D3(BJ)": 12.9, "r²SCAN-D4": 12.0, "LC-ωPBE-D3(BJ)": 14.0}, "agreement": "The 4 methods agree in sign, and span 2.0, or 16% of ωB97M-V's value. They share the structures and the model of the water, whose errors aren't in that spread.", "in_another_continuum": {"ωB97M-V in C-PCM": 18.5}}], "free_energy's_parts_kJ_per_mol": {"ωB97M-V energy in a vacuum": -888.3, "ωB97M-V SMD solvation": 889.6, "B3LYP-D4 nuclear motion, with spin and symmetry": -71.9, "total with no outer waters": -70.6, "ωB97M-V change to the model with outer waters": 44.9, "total with 12 outer waters": -25.7}, "species": [{"species": "[Ce(C₃H₂O₄)(H₂O)₈]⁺", "spin": "doublet", "spins_tried": ["doublet"], "ωB97M-V_⟨S²⟩": 0.75, "coordination_number": 9, "shape": "tricapped trigonal prismatic", "bonds_to_the_centre": [{"donor": "carboxyl O of C₃H₂O₄", "B3LYP-D4_lengths_Å": [2.474], "ωB97M-V_bond_orders": [0.41]}, {"donor": "H₂O", "B3LYP-D4_lengths_Å": [2.585, 2.605, 2.606, 2.607, 2.61, 2.624, 2.631, 2.659], "ωB97M-V_bond_orders": [0.31, 0.29, 0.3, 0.29, 0.29, 0.28, 0.27, 0.26]}], "ωB97M-V_charges_e": {"Ce": 1.46, "C₃H₂O₄": -1.48, "H₂O, on average": 0.13}, "ωB97M-V_spin_on_the_centre": 1.01, "most_positive_proton": {"on": "O", "ωB97M-V_charge_e": 0.427, "B3LYP-D4_bond_length_Å": 0.97}, "ωB97M-V_levels_eV": {"highest filled": -8.966, "lowest empty": 0.309}, "ωB97M-V_dipole_D": 32.81, "ωB97M-V_SMD_solvation_energy_kJ_per_mol": -587.3, "B3LYP-D4_zero_point_energy_kJ_per_mol": 646.0, "symmetry_number": 1, "searched": {"relaxations by the learned potential": 1160, "constitutions ranked by DFT": 161, "forms that DFT began to relax": 33}, "other_forms": [{"form": "[Ce(C₃H₂O₄)(H₂O)₇]⁺", "spin": "doublet", "shape": "square antiprismatic", "donors": {"carboxyl O of C₃H₂O₄": 1, "H₂O": 7}, "free_energy_above_it_with_no_outer_waters_kJ_per_mol": {"ωB97M-V": 5.9, "PBE0-D3(BJ)": -0.1, "r²SCAN-D4": 6.5, "LC-ωPBE-D3(BJ)": -2.1}}, {"form": "[Ce(C₃H₂O₄)(H₂O)₅]⁺", "spin": "doublet", "shape": "capped trigonal prismatic", "donors": {"carboxyl O of C₃H₂O₄": 2, "H₂O": 5}, "free_energy_above_it_with_no_outer_waters_kJ_per_mol": {"ωB97M-V": -7.0, "PBE0-D3(BJ)": -13.2, "r²SCAN-D4": -1.3, "LC-ωPBE-D3(BJ)": -21.0}}], "forms_compared_with_outer_waters": {"about": "Each is from its own search, and as DFT left it. Their free energies are by ωB97M-V and the learned potential's vibrations, and are unsure by about 10 kJ/mol. ", "forms": [{"form": "[Ce(C₃H₂O₄)(H₂O)₈]⁺", "spin": "doublet", "shape": "capped square antiprismatic", "donors": {"carboxyl O of C₃H₂O₄": 1, "H₂O": 8}, "free_energy_kJ_per_mol": 0}, {"form": "[Ce(C₃H₂O₄)(H₂O)₅]⁺", "spin": "doublet", "shape": "capped trigonal prismatic", "donors": {"carboxyl O of C₃H₂O₄": 2, "H₂O": 5}, "free_energy_kJ_per_mol": 7}]}, "its_clusters_with_outer_waters": [{"hydrogen_bonds_given_to_the_outer_waters": 10, "hydrogen_bonds_taken_from_them": 9, "ωB97M-V_charge_on_them_e": 0.1, "B3LYP-D4_bonds_to_the_centre_Å": {"carboxyl O of C₃H₂O₄": [2.431], "H₂O": [2.593, 2.614, 2.626, 2.636, 2.653, 2.663, 2.67, 2.719]}, "ωB97M-V_chemical_potential_less_that_with_no_outer_waters_kJ_per_mol": -5.1}]}, {"species": "C₃H₂O₄²⁻", "spin": "singlet", "ωB97M-V_most_negative_donor's_charge_e": -0.79, "ωB97M-V_levels_eV": {"highest filled": -9.178, "lowest empty": 1.145}, "ωB97M-V_dipole_D": 4.65, "ωB97M-V_SMD_solvation_energy_kJ_per_mol": -908.0, "B3LYP-D4_zero_point_energy_kJ_per_mol": 134.9, "symmetry_number": 1, "searched": {"relaxations by the learned potential": 176, "constitutions ranked by DFT": 1, "forms that DFT began to relax": 2}, "its_clusters_with_outer_waters": [{"hydrogen_bonds_given_to_the_outer_waters": 0, "hydrogen_bonds_taken_from_them": 9, "ωB97M-V_charge_on_them_e": -0.65, "ωB97M-V_chemical_potential_less_that_with_no_outer_waters_kJ_per_mol": -29.5}, {"hydrogen_bonds_given_to_the_outer_waters": 0, "hydrogen_bonds_taken_from_them": 9, "ωB97M-V_charge_on_them_e": -0.65, "ωB97M-V_chemical_potential_less_that_with_no_outer_waters_kJ_per_mol": -34.2}, {"hydrogen_bonds_given_to_the_outer_waters": 0, "hydrogen_bonds_taken_from_them": 9, "ωB97M-V_charge_on_them_e": -0.63, "ωB97M-V_chemical_potential_less_that_with_no_outer_waters_kJ_per_mol": -34.3}]}, {"species": "[Ce(C₃H₂O₄)₂(H₂O)₄]⁻", "spin": "doublet", "spins_tried": ["doublet"], "ωB97M-V_⟨S²⟩": 0.75, "coordination_number": 8, "shape": "square antiprismatic", "bonds_to_the_centre": [{"donor": "carboxyl O of C₃H₂O₄", "B3LYP-D4_lengths_Å": [2.419, 2.428, 2.432, 2.471], "ωB97M-V_bond_orders": [0.45, 0.45, 0.45, 0.4]}, {"donor": "H₂O", "B3LYP-D4_lengths_Å": [2.624, 2.626, 2.677, 2.737], "ωB97M-V_bond_orders": [0.27, 0.27, 0.24, 0.21]}], "ωB97M-V_charges_e": {"Ce": 1.39, "C₃H₂O₄, on average": -1.46, "H₂O, on average": 0.13}, "ωB97M-V_spin_on_the_centre": 1.0, "most_positive_proton": {"on": "O", "ωB97M-V_charge_e": 0.426, "B3LYP-D4_bond_length_Å": 0.971}, "ωB97M-V_levels_eV": {"highest filled": -8.351, "lowest empty": 0.499}, "ωB97M-V_dipole_D": 25.69, "ωB97M-V_SMD_solvation_energy_kJ_per_mol": -482.4, "B3LYP-D4_zero_point_energy_kJ_per_mol": 526.2, "symmetry_number": 1.0, "searched": {"relaxations by the learned potential": 1064, "constitutions ranked by DFT": 126, "forms that DFT began to relax": 31}, "other_forms": [{"form": "[Ce(C₃H₂O₄)₂(H₂O)₃]⁻", "spin": "doublet", "shape": "pentagonal bipyramidal", "donors": {"carboxyl O of C₃H₂O₄": 4, "H₂O": 3}, "free_energy_above_it_with_no_outer_waters_kJ_per_mol": {"ωB97M-V": 4.6, "PBE0-D3(BJ)": -0.5, "r²SCAN-D4": 5.8, "LC-ωPBE-D3(BJ)": -1.2}}, {"form": "[Ce(C₃H₂O₄)₂(H₂O)₄]⁻", "spin": "doublet", "shape": "capped octahedral", "donors": {"carboxyl O of C₃H₂O₄": 3, "H₂O": 4}, "free_energy_above_it_with_no_outer_waters_kJ_per_mol": {"ωB97M-V": 18.1, "PBE0-D3(BJ)": 9.8, "r²SCAN-D4": 15.3, "LC-ωPBE-D3(BJ)": 13.7}}], "B3LYP-D4_harmonic_wavenumbers_cm⁻¹": "50i 40i 14 18 27 32 45 55 61 62 72 73 85 88 90 93 97 103 112 120 156 168 179 184 194 205 219 233 245 254 268 279 294 306 333 346 376 379 397 399 445 448 517 559 564 658 659 701 702 815 817 951 954 964 965 974 975 1156 1159 1282 1284 1343 1343 1404 1406 1427 1436 1562 1563 1564 1569 1580 1583 1592 1602 3056 3058 3156 3157 3673 3756 3757 3761 3818 3835 3836 3840", "B3LYP-D4_atoms_Å": "Ce 0.000 0.000 0.000; O -2.337 0.706 -0.388; C -2.867 1.587 -1.149; O -4.041 1.993 -1.022; C -2.008 2.149 -2.283; C -0.715 2.836 -1.831; O 0.035 2.209 -1.007; O -0.440 3.959 -2.300; H -1.702 1.296 -2.913; H -2.598 2.840 -2.894; O 4.074 -0.487 -2.052; C 2.880 -0.167 -1.878; O 2.315 -0.138 -0.730; C 2.041 0.237 -3.092; C 0.762 -0.581 -3.304; O -0.004 -0.764 -2.296; O 0.509 -1.008 -4.448; H 2.652 0.202 -4.000; H 1.717 1.279 -2.928; O -1.079 -2.391 -0.065; O -1.701 -0.244 2.130; O 1.225 -1.466 1.875; O 0.975 1.631 1.812; H -1.495 0.368 2.853; H 1.658 1.236 2.378; H 2.100 -1.749 1.564; H -1.797 -2.512 0.577; H -1.479 -2.577 -0.930; H 1.392 2.415 1.421; H 0.763 -2.288 2.102; H -2.413 0.189 1.624", "its_clusters_with_outer_waters": [{"hydrogen_bonds_given_to_the_outer_waters": 6, "hydrogen_bonds_taken_from_them": 12, "ωB97M-V_charge_on_them_e": -0.31, "B3LYP-D4_bonds_to_the_centre_Å": {"carboxyl O of C₃H₂O₄": [2.452, 2.468, 2.469, 2.502], "H₂O": [2.611, 2.617, 2.647, 2.662]}, "ωB97M-V_chemical_potential_less_that_with_no_outer_waters_kJ_per_mol": -29.1}], "the_first_cluster's_B3LYP-D4_atoms_Å": "Ce 0.000 0.000 0.000; O -1.960 1.301 -0.690; C -2.028 2.560 -0.842; O -2.817 3.289 -0.184; C -1.073 3.202 -1.833; C 0.352 3.290 -1.273; O 0.772 2.310 -0.571; O 1.043 4.295 -1.539; H -1.013 2.565 -2.730; H -1.414 4.200 -2.126; O 4.401 0.286 -0.596; C 3.272 -0.108 -1.003; O 2.390 -0.574 -0.228; C 2.959 0.012 -2.493; C 1.660 -0.687 -2.870; O 0.583 -0.201 -2.391; O 1.697 -1.709 -3.596; H 3.809 -0.378 -3.070; H 2.869 1.089 -2.710; O 0.554 -2.181 1.325; O -1.730 -0.322 1.977; O 2.415 -1.207 3.047; O 1.130 1.025 2.126; H -1.349 -0.434 2.881; H 1.542 0.266 2.604; H 3.326 -1.011 2.698; H 1.248 -1.944 1.992; H -0.215 -2.483 1.833; H 1.890 1.573 1.810; H 2.523 -1.488 3.968; H -2.293 0.485 2.049; O -1.716 -1.706 -1.111; H -2.329 -1.207 -1.671; H -1.226 -2.327 -1.727; O 4.826 -0.559 1.990; H 4.676 -0.219 1.071; H 5.224 0.182 2.471; O -0.752 -0.339 4.564; H -0.746 0.646 4.495; H -1.446 -0.544 5.208; O -2.837 -2.769 1.146; H -2.539 -2.511 0.243; H -2.544 -1.988 1.662; O -3.032 2.100 2.262; H -3.065 2.550 1.379; H -3.918 2.190 2.644; O -1.594 -5.216 1.149; H -2.027 -4.332 1.257; H -1.357 -5.492 2.047; O 6.209 1.434 -2.304; H 6.900 1.787 -1.726; H 5.556 1.017 -1.689; O 0.690 -4.478 -0.278; H 0.842 -3.649 0.224; H -0.102 -4.850 0.176; O 3.057 2.560 0.890; H 2.321 2.574 0.228; H 3.696 1.922 0.524; O -0.300 -3.396 -2.614; H 0.127 -3.839 -1.839; H 0.401 -2.832 -3.019; O -2.709 6.010 -0.270; H -2.757 5.019 -0.275; H -3.491 6.300 -0.764; O -0.335 6.734 -1.606; H -1.174 6.500 -1.150; H 0.161 5.886 -1.639; O -0.660 2.323 3.794; H -1.498 2.343 3.283; H 0.005 1.968 3.160"}], "run_times": ["a search by a learned potential (OrbMol-v2, with a cheap continuum), with single points by B3LYP-D4 in C-PCM water in PySCF, 2 runs (28 to 37 atoms): 566 to 2,861 s each on 16 vCPUs (AMD EPYC, Intel Xeon).", "relaxation of the likeliest forms by B3LYP-D4 in C-PCM water, in PySCF, 6 runs (25 to 34 atoms): 1,218 to 5,010 s each on 16 vCPUs (AMD EPYC).", "a search by a learned potential (OrbMol-v2, with a cheap continuum), with single points and forces by B3LYP-D4 in C-PCM water in PySCF, 3 runs (34 to 40 atoms): 2,516 to 4,743 s each on 16 vCPUs (AMD EPYC).", "a search by a learned potential (OrbMol-v2, with a cheap continuum and a closed-shell stand-in for the centre), with single points by B3LYP-D4 in C-PCM water in PySCF, 2 runs (34 to 37 atoms): 2,312 to 4,169 s each on 16 vCPUs (AMD EPYC).", "a search by a learned potential (OrbMol-v2, with a cheap continuum and a closed-shell stand-in for the centre), with single points and forces by B3LYP-D4 in C-PCM water in PySCF, 3 runs (34 to 40 atoms): 3,678 to 3,844 s each on 16 vCPUs (AMD EPYC, Intel Xeon).", "a search by a learned potential (OrbMol-v2, with a cheap continuum), with single points by B3LYP-D4 in C-PCM water in PySCF, 2 runs (3 to 9 atoms): 18 to 68 s each on 8 vCPUs (AMD EPYC).", "relaxation of the likeliest forms by B3LYP-D4 in C-PCM water, in PySCF, 2 runs (3 to 9 atoms): 17 to 71 s each on 4 vCPUs (AMD EPYC).", "vibrations by B3LYP-D4 in C-PCM water, in PySCF, 2 runs (3 to 9 atoms): 5 to 139 s each on 4 vCPUs (AMD EPYC).", "def2-TZVPD single points in PySCF, in four functionals in SMD water, and in ωB97M-V also in C-PCM and a vacuum, 3 runs (3 to 9 atoms): 11 to 154 s each on 4 vCPUs (AMD EPYC).", "def2-TZVPD single points in PySCF, in four functionals in SMD water, and in ωB97M-V also in C-PCM and a vacuum, 15 runs (22 to 34 atoms): 783 to 2,240 s each on 8 vCPUs (AMD EPYC, Intel Xeon).", "vibrations by B3LYP-D4 in C-PCM water, in PySCF, 11 runs (25 to 34 atoms): 768 to 1,573 s each on 32 vCPUs (AMD EPYC, Intel Xeon).", "a search of outer waters by a learned potential (OrbMol-v2, with a cheap continuum), 7 runs (45 to 70 atoms): 874 to 1,812 s each on 32 vCPUs (AMD EPYC).", "relaxation with outer waters by B3LYP-D4 in C-PCM water, in PySCF, 8 runs (61 to 70 atoms): 1,813 to 7,728 s each on 32 vCPUs (AMD EPYC, Intel Xeon).", "a search of outer waters by a learned potential (OrbMol-v2, with a cheap continuum), with a closed-shell stand-in for the centre, 4 runs (61 to 70 atoms): 1,398 to 2,900 s each on 32 vCPUs (AMD EPYC, Intel Xeon).", "def2-TZVPD single points in PySCF, in three functionals in SMD water, 3 runs (67 to 70 atoms): 1,896 to 2,252 s each on 60 vCPUs (Intel Xeon).", "def2-TZVPD single points in PySCF, in three functionals in SMD water (61 atoms): 1,723 s on 32 vCPUs (Intel Xeon).", "vibrations with outer waters by B3LYP-D4 in C-PCM water, in PySCF, 22 runs (45 to 70 atoms): 1,426 to 5,036 s each on 32 vCPUs (AMD EPYC, Intel Xeon).", "relaxation with outer waters by B3LYP-D4 in C-PCM water, in PySCF, 3 runs (45 atoms): 764 to 1,092 s each on 16 vCPUs (AMD EPYC, Intel Xeon).", "def2-TZVPD single points in PySCF, in three functionals in SMD water, 3 runs (45 atoms): 601 to 664 s each on 16 vCPUs (AMD EPYC).", "relaxation of the likeliest forms by B3LYP-D4 in C-PCM water, in PySCF, 4 runs (34 to 40 atoms): 3,671 to 6,402 s each on 32 vCPUs (AMD EPYC, Intel Xeon).", "a search by a learned potential, with no result as it passed its time limit: 5,404 s on 16 vCPUs (AMD EPYC).", "a search by a learned potential (OrbMol-v2, with a cheap continuum), with single points and forces by B3LYP-D4 in C-PCM water in PySCF (40 atoms): 4,118 s on 32 vCPUs (AMD EPYC).", "def2-TZVPD single points in PySCF, in four functionals in SMD water, and in ωB97M-V also in C-PCM and a vacuum, 7 runs (31 to 40 atoms): 1,293 to 2,251 s each on 16 vCPUs (AMD EPYC, Intel Xeon).", "a search for forms with more bound waters by a learned potential (OrbMol-v2, with a cheap continuum), with single points by B3LYP-D4 in C-PCM water in PySCF (34 atoms): 405 s on 16 vCPUs (AMD EPYC)."]}